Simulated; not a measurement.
{"formula": "C9H20Cl2O4Ti", "space_group": "P-1", "property": "orbital make-up of the electronic states", "method": {"name": "r²SCAN+rVV10, with Löwdin's projections of the states", "program": "our DFT code", "known_error": "In our tests on 61 crystals, our DFT code and VASP agreed within 0.05 eV on a centre and 1 point on a share nine times in ten, but another choice of orbitals often changes a share by 10 to 60% of itself, and typically moves a centre by 0.1 eV, or by 0.3 for an early metal's d and 0.7 for a metal's p."}, "notes": ["Our DFT code projects the states on free atoms' orbitals, made orthogonal by Löwdin's method, and our own script averages over energy, so counts and shares are approximate.", "A shell's centre is the mean energy of the middle 80% of its filled states, over all its element's atoms, and its marks are the means around their 10% and 90% points. Its count includes its share of the bonds, so a formally empty shell has one too.", "Energies are from the valence-band top, and states are counted down to −12 eV. A shell may have gaps between its marks, so its centre is a mean and needn't be a level. Weight in a distant band can pull a mark far out, and the centre too.", "The shares of the highest filled and the lowest empty state are means over any states that are degenerate with them. Those within 0.3 eV can differ, since a flatter band nearby can outweigh that state.", "The rest of the states lies in shells that aren't named, such as most elements' outer s, or in no orbital, as between the atoms. Most metals' empty p shells aren't projected on, so their neighbours' counts and shares take in part of that weight.", "The remaining notes are on the crystal's structure and ground state.", "In a crystal of molecules, the gap in r²SCAN+rVV10 was typically 35 to 45% narrower than by G₀W₀ in our tests."], "caution": "Some of these results are doubtful; see the notes after them.", "values": {"filled_shells": {"Ti 3d": {"electrons_per_atom": 2.1, "centre_eV": -2.83, "lower_mark_eV": -6.3, "upper_mark_eV": -1.0}, "H 1s": {"electrons_per_atom": 0.7, "centre_eV": -4.62, "lower_mark_eV": -10.3, "upper_mark_eV": -1.3}, "C 2p": {"electrons_per_atom": 3.0, "centre_eV": -4.23, "lower_mark_eV": -7.9, "upper_mark_eV": -1.7}, "O 2p": {"electrons_per_atom": 4.7, "centre_eV": -3.57, "lower_mark_eV": -7.8, "upper_mark_eV": -0.4}, "Cl 3p": {"electrons_per_atom": 5.5, "centre_eV": -1.38, "lower_mark_eV": -2.6, "upper_mark_eV": -0.6}}, "shares_within_0.3_eV_of_the_valence_band_top_percent": {"O 2p": 59, "H 1s": 18, "C 2p": 16, "Cl 3p": 5, "Ti 3d": 1, "the rest": 1}, "shares_within_0.3_eV_of_the_conduction_band_bottom_percent": {"Ti 3d": 83, "Cl 3p": 10, "O 2p": 3, "C 2p": 1, "the rest": 2}, "shares_of_the_highest_filled_state_percent": {"O 2p": 56, "C 2p": 17, "H 1s": 16, "Cl 3p": 8, "the rest": 1}, "shares_of_the_lowest_empty_state_percent": {"Ti 3d": 80, "Cl 3p": 11, "O 2p": 5, "C 2p": 2, "the rest": 3}}, "structure": {"cell": {"a": 7.694, "b": 9.483, "c": 10.407, "alpha": 71.59, "beta": 81.88, "gamma": 68.04}, "sites": [["Ti", "2i", 0.0789, 0.1215, 0.3911], ["H", "2i", 0.0744, 0.7156, 0.3736], ["H", "2i", 0.082, 0.1267, 0.9186], ["H", "2i", 0.0697, 0.6298, 0.9641], ["H", "2i", 0.1203, 0.8868, 0.8835], ["H", "2i", 0.1395, 0.8639, 0.2435], ["H", "2i", 0.1242, 0.2843, 0.7887], ["H", "2i", 0.1478, 0.4724, 0.1137], ["H", "2i", 0.2492, 0.7061, 0.7461], ["H", "2i", 0.2517, 0.3809, 0.9039], ["H", "2i", 0.2646, 0.6103, 0.0505], ["H", "2i", 0.2759, 0.2444, 0.5809], ["H", "2i", 0.3142, 0.1117, 0.8633], ["H", "2i", 0.3548, 0.85, 0.8174], ["H", "2i", 0.3371, 0.4968, 0.4527], ["H", "2i", 0.3555, 0.3783, 0.3467], ["H", "2i", 0.3752, 0.6451, 0.2128], ["H", "2i", 0.4411, 0.0481, 0.6383], ["H", "2i", 0.4439, 0.3501, 0.9986], ["H", "2i", 0.4215, 0.3999, 0.698], ["H", "2i", 0.4492, 0.6588, 0.5587], ["C", "2i", 0.042, 0.8434, 0.3285], ["C", "2i", 0.1583, 0.0807, 0.7222], ["C", "2i", 0.1703, 0.1554, 0.8296], ["C", "2i", 0.2069, 0.9039, 0.7907], ["C", "2i", 0.1936, 0.5451, 0.0214], ["C", "2i", 0.2965, 0.1177, 0.607], ["C", "2i", 0.3242, 0.4409, 0.9392], ["C", "2i", 0.4312, 0.434, 0.3839], ["C", "2i", 0.4947, 0.5479, 0.2676], ["O", "2i", 0.0728, 0.9052, 0.4288], ["O", "2i", 0.1757, 0.8215, 0.7066], ["O", "2i", 0.2688, 0.0869, 0.4894], ["O", "2i", 0.394, 0.5376, 0.8243], ["Cl", "2i", 0.0324, 0.6049, 0.6424], ["Cl", "2i", 0.2453, 0.111, 0.1885]], "relaxed_in": "r²SCAN+rVV10", "starting_structure": "a measured one from the Crystallography Open Database"}, "ground_state": {"method": "r²SCAN+rVV10", "program": "our DFT code", "energy_above_hull_meV_per_atom": 107, "magnetic_order": "none"}, "notes_on_the_results": {"notes": ["What a shell has below the lowest energy that is counted, as in the 2s bands of N, O and F, is left out, so its count can be short. That limit may run through a band here, so the marks and centres of H 1s may depend on it.", "The remaining notes are on the crystal's structure and ground state.", "Its volume ends 5% smaller than in the measured structure from which it began. The calculation leaves out thermal and zero-point expansion."]}, "run_times": {"this_property": ["Our DFT code, r²SCAN+rVV10 single point with density of states (72 atoms, 36 k-points, 336-point k-mesh for the density of states): 4.8 min on 16 vCPUs (Intel Xeon)."]}}